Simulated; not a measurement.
{"property": "adsorption energy", "adsorbate": "SiMe2(NMe2)2", "adsorbate_name": "bis(dimethylamino)dimethylsilane", "adsorbate_formula": "C6H18N2Si", "surface": "θ-TaN(0001), with a full layer of NH in the places of the next N", "series": ["Adsorption of SiMe2(NMe2)2 on NHx-ended nitrides, changing the nitride"], "definition": "The energy of the slab with one adsorbate, less those of the relaxed clean slab and the free adsorbate, so that a negative one means binding. It has no zero-point, thermal or spin–orbit term.", "method": "Plane-wave PAW DFT in our DFT code, with a dipole correction and Gaussian smearing of 0.2 eV, extrapolated to none. r²SCAN+rVV10 relaxed the slabs at a cutoff of 570 eV with a shifted 2×2 mesh, and their energies are single points with a shifted 3×3 mesh. rev-vdW-DF2 and vdW-DF2 each relaxed the lowest structure and its references again, with no search of its own (so a looser form may be lower in it) and with the slab scaled to its own lattice, at 510 eV (570 for vdW-DF2). VASP 6.6.1 repeated the main single points at 600 eV, from two starts of the spins and with a free moment. Its slabs had real-space projectors, and each of their starts began with a rough run in RPBE. The free adsorbate is in a box, at Γ with 0.01 eV of smearing, relaxed from a conformer that the learned potential OrbMol chose. Our DFT code's cutoffs are the middle of a smooth edge, and its single points have its search for lower electronic states. The slab's runs have no spin.", "slab": "The slab was cut from the bulk crystal, with 7 atomic layers, and Ta outermost on both sides. The lowest 3 are held at the bulk's places. Its cell has 48 Ta, 48 N and 12 H, and one adsorbate on one side, which is 1.12 per nm².", "search": "The learned potential PET-MAD with D3 and another learned potential proposed poses from 240 starts and 48 further moves. DFT took a few steps in 10 trials, and went on to relax 4. The search was for the whole molecule, and didn't look for its reactions, whose products may lie much lower. Starts were put in contact, so a barrier may lie between the gas and a structure here.", "known_errors": "This sort of face wasn't checked against measurements. On others r²SCAN+rVV10 mostly bound small adsorbates too strongly, with mean errors of 23% for atoms, radicals and CO on bare metals, 31% for other molecules there and 41% on bare conducting compounds. Against the RPA on its own structures, on Cu, Ru, Mo and TiN, r²SCAN+rVV10 bound molecules more strongly by 0.42 eV on average (44%, in 38 cases), and atoms and radicals by 0.45 eV (12%, in 17). rev-vdW-DF2 did so by 21% and 13%. In 70 random cases, two searches that were at least as thorough as this one differed by over 0.05 eV in five (by up to 1.2 eV, or about 50%), and in a sixth only one of them found a minimum with the molecule whole. So a lower structure is missed in a few per cent or more. In 25 cases, 1.3 to 2 times the area moved the energy by 0.02 eV on average (1%), and 0.19 at most. On ten metallic faces two more held layers moved CO's and O's energies by 0.06 eV on average (2%), and by 0.13 at most.", "notes": ["θ-TaN has the structure of WC, and isn't the usual hexagonal phase, ε. Barrier films are mostly cubic or amorphous. The full, ordered layer is an idealised ending."], "doubts": ["Some of these results are doubtful; see the notes after them."], "adsorption_energy_eV": {"r²SCAN+rVV10": -0.66, "rev-vdW-DF2": -0.54, "vdW-DF2": -0.59, "r²SCAN+rVV10 in VASP": -0.7}, "agreement": "The 3 functionals agree on the sign. They span 0.12 eV, or 18% of r²SCAN+rVV10's value.", "log10_of_the_desorption_rate_per_s": {"about": "Only an estimate, which takes the binding energy for the barrier. Its prefactor of 1e16 per second is assumed, and could be off by two or three powers of ten. Each 0.1 eV of error in the energy is about another, and r²SCAN+rVV10 mostly binds too strongly, so the true rate is probably higher, and may lie outside the range. A reaction may come first.", "150 °C": {"r²SCAN+rVV10": 8, "range_over_the_functionals": [8, 10]}, "300 °C": {"r²SCAN+rVV10": 10, "range_over_the_functionals": [10, 11]}}, "in_r²SCAN+rVV10": {"geometry": {"about": "A bond here is a distance within 0.4 Å of the sum of two covalent radii, or 0.3 Å with H.", "binding": "No atom of it is within bonding distance of the surface, and it has no ordinary hydrogen bond.", "pair_that_comes_nearest_to_a_bond_ang": {"adsorbate H to surface H": 2.04}, "height_of_its_lowest_C_over_the_outermost_N_ang": 3.14, "its_most_changed_bonds_free_and_adsorbed_ang": {"Si–N": [[1.724, 1.75], [1.724, 1.72]], "C–N": [[1.445, 1.455], [1.448, 1.456], [1.448, 1.447], [1.445, 1.446]]}, "largest_move_in_the_slab_but_for_H_ang": {"Ta": 0.02}, "shortest_distance_to_its_periodic_images_ang": 4.28}, "parts_of_the_energy_eV": {"straining_the_slab": 0.03, "straining_the_adsorbate": 0.07, "between_its_periodic_images_without_the_slab": -0.02, "joining_the_two_in_those_shapes": -0.74}, "rVV10's_term_within_the_whole_eV": -0.57, "bader_charges_e": {"net_on_the_adsorbate's_atoms": -0.01}, "dipole_of_the_free_adsorbate_debye": 0.06, "work_function_clean_and_covered_eV": [2.97, 2.84], "other_relaxed_structures": [{"binding": "No atom of it is within bonding distance of the surface. It accepts 1 hydrogen bond.", "energy_from_the_same_zero_eV": -0.66}], "structure": {"about": "In Å, from the slab's nearest atom, with z along the outward normal.", "cell_ang": [[10.15, 0.0, 0.0], [-5.075, 8.79, 0.0], [0.0, 0.0, 32.0]], "adsorbate": ["Si -1.27 -1.99 3.24", "C -1.56 -1.41 5.00", "H -2.31 -0.61 5.00", "H -1.94 -2.21 5.64", "H -0.66 -1.01 5.46", "C -2.92 -2.37 2.44", "H -3.45 -3.12 3.04", "H -2.81 -2.76 1.43", "H -3.55 -1.49 2.38", "C 0.69 -3.66 4.32", "N -0.30 -3.40 3.30", "C -0.11 -4.26 2.14", "H 1.72 -3.48 3.96", "H 0.52 -3.03 5.19", "H 0.65 -4.70 4.65", "H 0.87 -4.11 1.67", "H -0.87 -4.07 1.38", "H -0.18 -5.32 2.43", "C 0.95 -0.60 2.44", "N -0.49 -0.73 2.32", "C -1.14 0.57 2.30", "H 1.42 -1.58 2.39", "H 1.26 -0.11 3.38", "H 1.35 0.01 1.62", "H -2.22 0.46 2.17", "H -0.77 1.18 1.47", "H -0.97 1.15 3.23"], "nearest_atoms_of_the_slab": ["H 0.00 0.00 0.00", "H -2.41 -1.28 0.01", "H -2.52 -4.32 0.02", "H 0.06 -2.69 0.00", "H -2.49 1.60 0.02", "H 0.07 -5.76 0.02", "H 2.61 -4.26 0.02", "H 2.59 -1.34 0.02", "H 0.06 3.07 0.02", "H 2.60 1.60 0.02", "H -5.02 -2.79 0.02", "N 0.05 0.12 -1.00", "N -2.48 -1.33 -1.00", "N 0.06 -2.79 -1.00", "N -2.49 -4.27 -0.99", "N -2.49 1.59 -0.99", "N 0.06 -5.74 -0.99", "N 2.60 -4.27 -0.99", "N 2.59 -1.34 -0.99", "N 0.06 3.06 -0.99", "H -5.02 0.13 0.02", "N -5.02 -2.80 -0.99", "N 2.59 1.59 -0.99", "Ta -0.79 -4.27 -2.22", "Ta -3.33 -2.81 -2.22", "Ta -0.79 1.59 -2.22", "Ta 1.74 0.12 -2.22"]}}, "as_the_other_functionals_relaxed_it": {"rev-vdW-DF2": {"lattice_longer_by_percent": 0.3, "distance_from_its_H_to_H_ang": 2.1}, "vdW-DF2": {"lattice_longer_by_percent": 2.7, "distance_from_its_N_to_H_ang": 2.54}}, "orbital_levels_from_the_vacuum_eV": {"about": "An empty level within 1.2 eV of the vacuum is left out.", "r²SCAN+rVV10": {"free_adsorbate": {"highest_filled": -4.92}}}, "notes_on_the_results": {"doubts": ["In VASP, the slab with the adsorbate may be in another magnetic state, with a net 3.7 μB against our DFT code's 0.0."]}, "runs_below": "They are those on the slab with its adsorbate, and any that ran out of memory. The references' had like inputs, and are left out with their warnings. The first steps were stopped after six on purpose, which our DFT code can call a failure.", "run_times": ["relaxations with a learned potential, and not DFT (135 atoms): 48 s on one shared H100.", "search for poses with the learned potential PET-MAD-S 1.6.0 and D3 (135 atoms): 1,182 s on 16 vCPUs (Intel Xeon).", "r²SCAN+rVV10 first steps from several poses in our DFT code, 3 runs (135 atoms): 1,024 to 2,638 s each on 8 vCPUs (AMD EPYC, Intel Xeon).", "r²SCAN+rVV10 relaxation in our DFT code, 3 runs (135 atoms): 145 to 1,044 s each on 8 vCPUs (AMD EPYC, Intel Xeon).", "run in our DFT code that needed more memory, 2 runs: 1,236 to 1,282 s each on 8 vCPUs (AMD EPYC).", "r²SCAN+rVV10 single point in our DFT code (135 atoms): 634 s on 16 vCPUs (Intel Xeon).", "r²SCAN+rVV10 single point in our DFT code, 3 runs (135 atoms): 922 to 1,180 s each on 8 vCPUs (AMD EPYC, Intel Xeon).", "rev-vdW-DF2 relaxation in our DFT code (135 atoms): 600 s on 8 vCPUs (Intel Xeon).", "rev-vdW-DF2 single point in our DFT code (135 atoms): 184 s on 8 vCPUs (AMD EPYC).", "vdW-DF2 relaxation in our DFT code (135 atoms): 665 s on 8 vCPUs (Intel Xeon).", "vdW-DF2 single point in our DFT code (135 atoms): 250 s on 8 vCPUs (AMD EPYC)."]}